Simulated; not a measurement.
{"formula": "Na2Y2SnS6", "space_group": "C2/m", "property": "effective masses", "method": {"name": "r²SCAN without spin–orbit coupling or phonons, as the bare bands' conductivity masses, averaged over each edge's carriers at 300 K", "program": "The DFT code and BoltzTraP2 26.3.1", "known_error": "In our tests against HSE06 with spin–orbit coupling, r²SCAN's mean masses were 8% off for the electrons of 12 semiconductors and 13% off for the holes of nine, which were mostly too light."}, "notes": ["A carrier's mass is the harmonic mean over directions.", "The distance to the next band is the least at one k-point, among the states within 0.1 eV of the edge.", "Spin–orbit coupling on its heavy atoms can change the masses markedly.", "Coordinates of k are in the reciprocal axes of the conventional cell.", "The remaining notes are on the crystal's structure and ground state.", "The gap in r²SCAN is typically 20 to 30% too narrow, by our tests."], "values": {"electron_mass_mₑ": 0.73, "electron_masses_by_direction_mₑ": {"along a": 0.5, "along b": 0.52, "normal to the ab plane": 6.7}, "electron_density_of_states_mass_mₑ": 1.7, "effective_density_of_conduction_states_at_300_K_per_cm3": 5.5e+19, "conduction_bottom_at": "near k = (0.34, 1, −0.35)", "distance_to_the_next_conduction_band_eV": 1.64, "hole_mass_mₑ": 1.5, "hole_masses_by_direction_mₑ": {"along b": 0.86, "at 7° from the normal to the bc plane": 2.0, "at 7° from c": 2.7}, "hole_density_of_states_mass_mₑ": 2.9, "effective_density_of_valence_states_at_300_K_per_cm3": 1.2e+20, "valence_top_at": "Γ", "distance_to_the_next_valence_band_eV": 0.01}, "structure": {"cell": {"a": 6.766, "b": 11.671, "c": 7.067, "beta": 107.92}, "sites": [["Na", "4g", 0, 0.167, 0], ["Y", "4h", 0, 0.3329, 0.5], ["Sn", "2c", 0, 0, 0.5], ["S", "4i", 0.238, 0, 0.2824], ["S", "8j", 0.2301, 0.1603, 0.7211]], "relaxed_in": "r²SCAN", "starting_structure": "a calculated one from the Alexandria database"}, "ground_state": {"method": "r²SCAN", "program": "dft", "energy_above_hull_meV_per_atom": 46, "magnetic_order": "none"}, "run_times": {"this_property": ["r²SCAN single point with band energies, 2 runs (11 atoms, 32 k-points): 7 s (bands at 1 k-point) and 17 s (bands at 63 k-points) on 4 vCPUs (Intel Xeon).", "r²SCAN single point with band energies, 5 runs (11 atoms, 32 k-points): from 6 s (bands at 286 k-points) to 17 s (bands at 261 k-points) on 16 vCPUs, summing to 62 s.", "BoltzTraP2, band interpolation and Boltzmann transport (11 atoms, 5 bands, 694 irreducible k-points): 26 s on 4 vCPUs (AMD EPYC).", "Together these used 20 vCPU-minutes."]}}